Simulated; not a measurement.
{"material": "amorphous Si₇₀La₂₁B₉ oxynitride with 41% N", "family": "silicate glasses and oxynitrides", "design": {"base": "Si", "second": "B", "second_percent": 9, "third": "La", "third_percent": 21, "fourth": null, "fourth_percent": 0, "nitrogen": 41}, "nominal_atomic_percent": {"B": 3.55, "La": 8.28, "N": 24.83, "O": 35.73, "Si": 27.61}, "method": "One cell of this glass, which learned potentials quenched from the melt and DFT then relaxed. One cell's values scatter about the glass's. Springs kept the hot anions from pairing. So fast a quench leaves more disorder than a real glass has, and the composition may really crystallise or unmix. VASP then calculated the cells in r²SCAN+rVV10 at one k-point, without spin. A cell counts as relaxed if no force is over 0.15 eV/Å. A learned potential proposes how the ions follow a strain or a field, and directions in which it slides are pinned. That can leave one cell's modulus a fifth too high. The moduli are Voigt's averages, an upper bound. Neighbours are counted within 1.32 times the cation's usual distance to its three nearest anions, and their means are over the cations. The mean bond length averages each kind of bond's median. The formation energy is from the elements' crystals and molecules, whose runs had their own cutoff and k-meshes, with no correction. The electrons' responses are plain r²SCAN's. The spectrum is of independent electrons on a finer mesh, with the empty bands raised by HSE06's shift. Tauc's line is fitted where α is 30,000 to 200,000 per cm, and no gap is given where it ends well below the cells' lowest transitions. The index is at 633 nm, from ε∞ in a finite field, with that spectrum's dispersion.", "check_against_measurements": {"summary": "Against measurements on dense films and bulk glasses of oxides and oxynitrides, this method's mean error, and its root-mean-square error in a change, were: density 1% low and 5% (45 cases); Young's modulus 18% low and 21% (29 cases); index 1% high and 3% (34 cases); dielectric constant κ 3% low and 37% (76 cases); Tauc gap 13% low and 23% (31 cases, and 1 with no value). Over amorphous materials of all sorts, they were 1% high and 2% for 50 bond lengths, and 1% high and 13% for 53 coordination numbers. No formation energy or thermal conductivity was compared.", "properties": {"density": {"bar": "met", "least_change_taken_as_resolved": "12%"}, "Young's modulus": {"bar": "missed, with an error in a change of 21% (23% among films), against a bar of 11% and 64% for predicting no change", "least_change_taken_as_resolved": "26%"}, "refractive index": {"bar": "missed, with an error in a change of 4.1% among films, against a bar of 3.5% and 19% for predicting no change", "least_change_taken_as_resolved": "7%"}, "dielectric constant κ": {"bar": "missed, with an error in a change of 37% (45% among films), against a bar of 15% and 90% for predicting no change", "least_change_taken_as_resolved": "57%"}, "Tauc gap": {"bar": "missed, with an error in a change of 23%, against a bar of 9% and 39% for predicting no change", "least_change_taken_as_resolved": "26%"}, "mean bond length": {"bar": "missed, with an error in a change of 2.7% among films, against a bar of 2% and 22% for predicting no change", "least_change_taken_as_resolved": "4%"}, "mean coordination number": {"bar": "missed, with an error in a change of 13% (15% among films), against a bar of 10% and 69% for predicting no change", "least_change_taken_as_resolved": "17%"}}}, "atoms_in_the_cell": {"B": 4, "La": 8, "N": 24, "O": 36, "Si": 27}, "density_g_per_cm3": 3.753, "youngs_modulus_gpa": 115.805, "mean_coordination": 4.462, "mean_bond_length_angstrom": 1.926, "formation_energy_ev_per_atom": -2.31, "bulk_modulus_gpa": 98.607, "shear_modulus_gpa": 44.395, "failures": [], "structure_from_the_learned_potential": {"cubic_cell_side_angstrom": 10.751, "positions_angstrom": {"B": [[9.819, 8.206, 4.786], [6.345, 6.671, 6.511], [0.791, 6.527, 5.96], [8.708, 6.28, 8.896]], "La": [[4.786, 0.392, 10.634], [3.399, 7.161, 3.071], [1.152, 0.58, 8.888], [9.388, 5.65, 3.67], [2.998, 5.083, 7.922], [9.438, 1.399, 0.474], [7.111, 9.224, 3.278], [8.182, 9.222, 7.658]], "N": [[6.697, 3.757, 8.444], [1.485, 8.317, 8.944], [7.555, 1.265, 7.516], [5.813, 2.802, 6.041], [2.857, 0.675, 2.389], [3.814, 7.051, 9.556], [3.399, 4.37, 10.17], [5.043, 2.27, 1.491], [4.619, 6.024, 1.457], [7.109, 1.817, 10.365], [6.949, 5.434, 5.873], [9.498, 7.287, 8.298], [10.564, 7.099, 5.193], [7.108, 0.866, 4.468], [0.819, 5.595, 9.068], [6.794, 4.429, 0.55], [10.252, 0.988, 6.863], [0.793, 0.445, 4.404], [5.154, 6.511, 7.258], [3.784, 8.911, 7.315], [9.06, 5.028, 9.628], [3.036, 9.432, 0.287], [0.704, 3.352, 10.705], [6.926, 6.153, 3.049]], "O": [[5.806, 8.693, 9.218], [5.579, 10.591, 6.318], [9.012, 9.952, 1.384], [9.703, 9.436, 5.499], [7.724, 2.172, 2.056], [1.9, 7.182, 6.508], [4.932, 4.673, 4.224], [3.149, 3.806, 5.82], [0.274, 2.167, 2.25], [9.9, 2.732, 8.746], [2.282, 6.811, 0.662], [4.945, 8.621, 4.53], [3.981, 2.257, 3.99], [8.578, 3.42, 6.505], [7.009, 7.865, 6.299], [2.226, 5.511, 3.958], [2.742, 1.577, 10.451], [0.907, 5.127, 6.123], [8.054, 8.872, 10.062], [3.211, 10.362, 5.079], [1.225, 9.792, 6.76], [10.444, 7.904, 10.719], [9.038, 8.055, 3.676], [7.299, 6.273, 8.958], [0.085, 4.799, 2.212], [9.821, 10.377, 9.558], [1.968, 2.911, 8.431], [7.438, 3.751, 3.955], [6.092, 9.394, 1.093], [2.514, 3.401, 2.039], [1.924, 9.27, 2.835], [6.959, 7.035, 0.609], [9.376, 2.138, 4.127], [5.079, 1.413, 8.635], [0.971, 3.145, 4.518], [0.709, 10.702, 0.652]], "Si": [[0.175, 1.927, 3.857], [6.281, 5.836, 1.483], [6.5, 1.166, 6.026], [7.812, 2.169, 3.704], [6.539, 2.043, 8.773], [9.137, 2.115, 7.365], [6.5, 5.086, 4.257], [4.45, 9.543, 5.784], [0.935, 3.586, 1.636], [3.614, 5.844, 0.13], [2.59, 8.032, 10.283], [4.753, 7.746, 8.299], [7.006, 3.948, 6.756], [1.838, 4.39, 4.995], [2.109, 8.552, 7.363], [6.529, 2.746, 0.938], [6.628, 8.433, 10.666], [2.354, 3.086, 10.01], [3.642, 2.222, 2.37], [7.361, 4.751, 9.681], [2.291, 10.611, 3.789], [0.082, 10.597, 5.852], [0.156, 7.163, 9.233], [4.523, 3.319, 5.05], [2.055, 10.241, 1.369], [10.574, 4.265, 9.456], [9.521, 9.249, 0.014]]}}, "structure_relaxed_by_dft": {"cubic_cell_side_angstrom": 10.772, "positions_angstrom": {"B": [[9.814, 8.245, 4.833], [6.336, 6.666, 6.553], [0.753, 6.554, 5.947], [8.718, 6.284, 8.92]], "La": [[4.8, 0.377, 10.646], [3.454, 7.178, 3.097], [1.153, 0.593, 8.903], [9.43, 5.771, 3.503], [2.96, 5.124, 7.921], [9.461, 1.414, 0.477], [7.116, 9.349, 3.265], [8.16, 9.251, 7.713]], "N": [[6.714, 3.741, 8.466], [1.475, 8.323, 8.957], [7.586, 1.254, 7.526], [5.83, 2.809, 6.053], [2.865, 0.66, 2.395], [3.806, 7.069, 9.57], [3.394, 4.391, 10.177], [5.069, 2.225, 1.504], [4.618, 6.035, 1.45], [7.125, 1.806, 10.392], [6.957, 5.45, 5.9], [9.501, 7.306, 8.344], [10.525, 7.092, 5.172], [7.127, 0.908, 4.474], [0.795, 5.601, 9.096], [6.789, 4.42, 0.556], [10.308, 1.028, 6.886], [0.793, 0.434, 4.416], [5.126, 6.497, 7.271], [3.789, 8.918, 7.321], [9.07, 5.028, 9.681], [3.035, 9.47, 0.26], [0.717, 3.329, 10.716], [6.916, 6.182, 3.044]], "O": [[5.822, 8.69, 9.231], [5.61, 10.603, 6.304], [9.015, 9.99, 1.388], [9.734, 9.453, 5.591], [7.758, 2.193, 2.064], [1.851, 7.242, 6.488], [4.975, 4.666, 4.219], [3.163, 3.835, 5.821], [0.293, 2.154, 2.256], [9.907, 2.722, 8.795], [2.294, 6.844, 0.671], [4.972, 8.634, 4.536], [3.995, 2.252, 4.007], [8.601, 3.429, 6.544], [6.99, 7.879, 6.4], [2.234, 5.535, 3.956], [2.766, 1.578, 10.46], [0.913, 5.156, 6.124], [8.067, 8.885, 10.109], [3.214, 10.351, 5.079], [1.248, 9.853, 6.797], [10.461, 7.92, 10.769], [9.019, 8.171, 3.718], [7.301, 6.257, 8.952], [0.116, 4.777, 2.176], [9.833, 10.389, 9.574], [1.977, 2.914, 8.435], [7.505, 3.792, 3.966], [6.077, 9.375, 1.094], [2.546, 3.378, 2.03], [1.925, 9.273, 2.823], [6.957, 7.012, 0.576], [9.419, 2.143, 4.138], [5.123, 1.359, 8.639], [1.009, 3.143, 4.521], [0.699, 10.72, 0.644]], "Si": [[0.195, 1.928, 3.869], [6.278, 5.833, 1.487], [6.519, 1.179, 6.041], [7.858, 2.209, 3.717], [6.572, 2.025, 8.792], [9.161, 2.117, 7.389], [6.542, 5.114, 4.272], [4.465, 9.553, 5.796], [0.969, 3.554, 1.622], [3.612, 5.862, 0.126], [2.583, 8.057, 10.303], [4.753, 7.748, 8.308], [7.025, 3.96, 6.775], [1.841, 4.411, 4.996], [2.106, 8.581, 7.381], [6.545, 2.731, 0.943], [6.637, 8.422, 10.681], [2.374, 3.09, 10.019], [3.667, 2.2, 2.385], [7.367, 4.743, 9.704], [2.288, 10.613, 3.79], [0.089, 10.634, 5.884], [0.141, 7.172, 9.266], [4.54, 3.327, 5.06], [2.055, 10.26, 1.359], [10.584, 4.265, 9.495], [9.542, 9.275, 0.023]]}}, "run_times": ["melt and quench on the learned potential PET-MAD-S 1.6 (with VASP's single points, to correct its pressure), 6 runs (99 to 104 atoms): 4,836 to 9,850 s each on 4 vCPUs (AMD EPYC, Intel Xeon).", "r²SCAN+rVV10 relaxation in VASP, 6 runs (99 to 104 atoms): 398 to 1,307 s each on 16 vCPUs (AMD EPYC).", "r²SCAN response to a field in VASP, 4 runs (99 to 104 atoms): 1,143 to 3,416 s each on 16 vCPUs (AMD EPYC, Intel Xeon).", "r²SCAN+rVV10 force constants in VASP, 4 runs (99 to 104 atoms): 534 to 1,429 s each on 16 vCPUs (AMD EPYC, Intel Xeon).", "r²SCAN+rVV10 elastic constants in VASP, 6 runs (99 to 104 atoms): 1,136 to 1,388 s each on 16 vCPUs (AMD EPYC, Intel Xeon).", "HSE06 levels in VASP, 4 runs (99 to 104 atoms): 114 to 278 s each on 16 vCPUs (AMD EPYC, Intel Xeon).", "r²SCAN optical spectrum in VASP, 4 runs (99 to 104 atoms): 421 to 641 s each on 16 vCPUs (AMD EPYC, Intel Xeon)."]}